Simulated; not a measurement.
{"formula": "Rh2VTe6", "space_group": "C2/m", "property": "magnetic moments under pressure", "method": {"name": "r²SCAN+rVV10, from cells of slightly less and more volume with the shape and atoms relaxed, at 0 K", "program": "dft", "known_error": "In our tests of r²SCAN on three strongly magnetic metals, the net moment's fall with pressure was within 12% of the measured one in two of them, but three times too small in YFe₂, and in 29 crystals whose d ln m/d ln V was 1 or more, another meta-GGA found no magnetic order in half, and typically differed by a factor of two in the rest."}, "notes": ["Its molecules, chains or layers are only weakly bound to one another, so the modulus, and any slope per GPa, is rough.", "The values leave out spin–orbit coupling.", "The remaining notes are on the crystal's structure and ground state.", "r²SCAN+rVV10 can give a metal moments that are too large, or that the real one lacks, and can choose the wrong order."], "caution": "The crystal's structure or ground state is in some doubt; see the notes after the results.", "structure": {"cell": {"a": 13.162, "b": 3.775, "c": 10.588, "beta": 118.28}, "sites": [["Rh", "4i", 0.3452, 0, 0.6838], ["V", "2a", 0, 0, 0], ["Te", "4i", 0.0038, 0, 0.7472], ["Te", "4i", 0.315, 0, 0.4175], ["Te", "4i", 0.3324, 0, 0.9246]], "relaxed_in": "r²SCAN+rVV10", "starting_structure": "a calculated one from the Alexandria database"}, "values": {"log_moment_slope_with_log_volume": 0.41, "hydrostatic_bulk_modulus_GPa": 35.7}, "ground_state": {"method": "r²SCAN+rVV10", "program": "dft", "energy_above_hull_meV_per_atom": 94, "magnetic_order": "antiferromagnetic"}, "notes_on_the_results": {"notes": ["With 2% less and more volume (steps of 0.02 in ln V), and the shape and atoms relaxed, in the same magnetic order, the pressure changes by +0.78 and −0.65 GPa, which is a bulk modulus of 35.7 GPa. Each 1% of volume changes a by 0.62%, b by 0.18% and c by 0.34%, and the angles too.", "The integral of the spin density's size, which is 0.23 μB per atom, changes by −0.83% when squeezed and by +0.82% when stretched, so d ln m/d ln V is 0.41.", "The remaining notes are on the crystal's structure and ground state.", "In its magnetic order, a distortion strains the crystal by up to 1.8% and shifts atoms by up to 0.08 Å, which is averaged out in the structure that is given."]}, "run_times": {"this_property": ["r²SCAN+rVV10 relaxation in a fixed cell, 9 runs (18 atoms, 216 k-points, spin-polarised): from 1.8 min (3 steps) to 3.5 min (6 steps) on 16 vCPUs (Intel Xeon), summing to 25 min."]}}